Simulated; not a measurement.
{"formula": "Ba2MnSnO6", "space_group": "Fm-3m", "property": "infrared spectrum", "method": {"name": "r²SCAN+U (U = 1.7 eV on Mn), from the harmonic vibrations at Γ and the Born charges, with those charges from Berry phases, and with the electronic permittivity in HSE06", "program": "dft", "known_error": "In our tests of r²SCAN on 200 measured infrared and Raman lines of 41 crystals, half of the frequencies were within 1.6% and nine in ten within 7%, soft ones worst, but no intensity was compared with a measurement; none of those tests was on a magnet."}, "notes": ["In our tests HSE06's electronic permittivity was 5% below the measured one in MnO, and 7 to 25% below PBEsol+U's in four oxides.", "By symmetry, the optical modes are A1g + Eg + 2T2g, seen in Raman spectra alone; 4T1u, seen in infrared spectra alone; and T1g + T2u, seen in neither.", "Only a few kinds of bond are examined in naming a mode's motion, so it may also stretch others.", "The magnetic order has less symmetry than the atoms, and the modes are averaged over its domains, so any splitting that it causes is left out.", "The lines are at their harmonic, transverse frequencies. Stability away from Γ wasn't calculated. Intensities are areas, averaged over directions and for a mole of the formula as it's written. A relative one has the largest as 100, and is null where symmetry forbids the line. Only the main shares of the kinetic energy are given.", "The values leave out spin–orbit coupling.", "The remaining notes are on the crystal's structure and ground state.", "In our tests on oxides, the gap in r²SCAN with a U missed measured ones by 0.5 eV on average, and was about as often too wide as too narrow.", "r²SCAN+U can choose the wrong magnetic order, or give one to a crystal that really has none."], "caution": "Some of these results are doubtful; see the notes after them.", "structure": {"cell": {"a": 8.035}, "sites": [["Ba", "8c", 0.25, 0.25, 0.25], ["Mn", "4a", 0, 0, 0], ["Sn", "4b", 0.5, 0.5, 0.5], ["O", "24e", 0.2418, 0, 0]], "relaxed_in": "r²SCAN+U (U = 1.7 eV on Mn)", "starting_structure": "a calculated one from the Alexandria database"}, "values": {"infrared_active_lines": 4, "strongest_line_cm-1": 513, "its_intensity_km_per_mol": 5057, "total_intensity_km_per_mol": 12064, "highest_polar_longitudinal_frequency_cm-1": 685, "lines": [{"frequency_cm-1": 135, "symmetry": "T2g", "relative_intensity": null, "raman_active": true, "kinetic_energy": "Ba 100%"}, {"frequency_cm-1": 152, "symmetry": "T1g", "relative_intensity": null, "raman_active": false, "kinetic_energy": "O 100%"}, {"frequency_cm-1": 160, "symmetry": "T1u", "relative_intensity": 5, "raman_active": false, "kinetic_energy": "Ba 49%, Sn 31%"}, {"frequency_cm-1": 255, "symmetry": "T1u", "relative_intensity": 99, "raman_active": false, "kinetic_energy": "O 63%, Sn 36%"}, {"frequency_cm-1": 270, "symmetry": "T2u", "relative_intensity": null, "raman_active": false, "kinetic_energy": "O 100%"}, {"frequency_cm-1": 352, "symmetry": "T1u", "relative_intensity": 34, "raman_active": false, "kinetic_energy": "Mn 78%"}, {"frequency_cm-1": 370, "symmetry": "T2g", "relative_intensity": null, "raman_active": true, "kinetic_energy": "O 100%"}, {"frequency_cm-1": 465, "symmetry": "Eg", "relative_intensity": null, "raman_active": true, "kinetic_energy": "O 100%", "motion": "stretches Sn–O and Mn–O"}, {"frequency_cm-1": 513, "symmetry": "T1u", "relative_intensity": 100, "raman_active": false, "kinetic_energy": "O 97%", "motion": "stretches Sn–O and Mn–O"}, {"frequency_cm-1": 716, "symmetry": "A1g", "relative_intensity": null, "raman_active": true, "kinetic_energy": "O 100%", "motion": "stretches Sn–O and Mn–O"}]}, "ground_state": {"method": "r²SCAN+U", "program": "dft", "energy_above_hull_meV_per_atom": 71, "magnetic_order": "antiferromagnetic"}, "notes_on_the_results": {"notes": ["The second strongest line, at 255 cm⁻¹, is 99% as strong as the strongest, so a small error could make them change places.", "The Born charges, as means over directions and each element's atoms, are 2.75 for Ba, 4.69 for Mn, 5.84 for Sn and −2.67 for O. A line's dipole needn't follow from the mean Born charges, since their principal values run from −4.53 to −1.74 for O. A flat surface's strongest phonon polariton, at which the permittivity is −1, lies at 656 cm⁻¹."]}, "run_times": {"this_property": ["r²SCAN+U finite-difference Γ-point phonons with their ground state (20 atoms, 150 k-points, spin-polarised): 4.7 min on 16 vCPUs (Intel Xeon).", "r²SCAN+U single point with Berry-phase polarisation, 13 runs (20 atoms, 245 k-points, spin-polarised): 8 to 94 s each on 16 vCPUs (Intel Xeon), summing to 8.1 min.", "HSE06 single point (20 atoms, 36 k-points, spin-polarised): 33 s on 16 vCPUs (Intel Xeon).", "HSE06 DFPT permittivity and Born charges with their ground state (20 atoms, 36 k-points, further k-points of its own for the field's response, spin-polarised): 8.6 min on 32 vCPUs (Intel Xeon).", "Together these used 8.2 vCPU-hours."]}}